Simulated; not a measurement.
{"formula": "WPt3", "space_group": "I4/mmm", "property": "plasma frequency and Fermi velocity", "method": {"name": "r²SCAN", "program": "The DFT code and BoltzTraP2 26.3.1", "known_error": "In our tests on 28 metals, its plasma frequencies missed the measured ones by 13% in the median and were mostly too high, most of all in the magnets Fe and FeSn, at 1.7 and 2.6 times the measured."}, "notes": ["BoltzTraP2 interpolated the bands from 725 irreducible k-points. The sums over the Fermi surface are at 300 K, without spin–orbit coupling. The plasma frequency is Drude's, unscreened. All electrons are taken to have one mean free path λ, which isn't calculated. Correlations that make electrons heavier are left out."], "structure": {"cell": {"a": 3.89, "c": 8.031}, "sites": [["W", "2a", 0, 0, 0], ["Pt", "2b", 0, 0, 0.5], ["Pt", "4d", 0, 0.5, 0.25]], "relaxed_in": "r²SCAN", "starting_structure": "a calculated one from the Materials Project"}, "values": {"plasma_frequency_eV": 5.07, "rms_fermi_velocity_1e5_m_per_s": 4.68, "resistivity_times_mean_free_path_1e-16_ohm_m2": 9.77, "lowest_plasma_frequency_eV": 3.89, "highest_plasma_frequency_eV": 5.56, "resistivity_times_mean_free_path_along_best_axis_1e-16_ohm_m2": 8.14, "resistivity_times_mean_free_path_along_worst_axis_1e-16_ohm_m2": 16.3}, "ground_state": {"method": "r²SCAN", "program": "dft", "energy_above_hull_meV_per_atom": 54, "magnetic_order": "none"}, "notes_on_the_results": {"notes": ["The plasma frequency is 5.56 eV in the ab plane and 3.89 along c, with a root mean square of 5.07. On their own k-mesh, these sums have 0.68 states per eV and atom at the Fermi level.", "The resistivity times λ is 8.14 × 10⁻¹⁶ Ω m² in the ab plane and 16.3 along c, with a harmonic mean of 9.77.", "The remaining notes are on the crystal's structure and ground state.", "Another structure of this formula, one from Alexandria in space group Pmmn, lies 39 meV per atom below the crystal."]}, "run_times": {"this_property": ["r²SCAN single point with band energies, 5 runs (4 atoms, 800 k-points): from 8 s (bands at 114 k-points) to 21 s (bands at 320 k-points) on 4 vCPUs (Intel Xeon), summing to 80 s.", "BoltzTraP2, band interpolation and Boltzmann transport, 3 runs (4 atoms, 5 bands): from 8 s (114 irreducible k-points) to 10 s (725 irreducible k-points) on 4 vCPUs (Intel Xeon), summing to 26 s.", "Together these used 7.1 vCPU-minutes."]}}